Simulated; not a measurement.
{"formula": "Y5Te4S", "space_group": "I4/mmm", "property": "electric field gradients and quadrupole couplings", "method": {"name": "r²SCAN+rVV10", "program": "dft", "known_error": "In our tests on 74 crystals, 83 quadrupole couplings of various elements lay typically 10% from the measured ones, and within 25% four times in five, though small ones can be far off."}, "notes": ["The gradients are for atoms at rest. Vzz is the tensor's principal value of largest size. A coupling is the size of eQVzz/h, for the isotope's tabulated quadrupole moment Q (Stone, IAEA, INDC(NDS)-0833, 2021). A site's number counts its element's sites in the structure's order.", "Spin–orbit coupling is left out, which can move the gradients at and beside Te. In our tests it moved some heavy elements' by next to nothing, and Bi's in Bi₂Se₃ by over half."], "values": {"sites": {"Y1": {"Vzz_1e21_V_per_m2": -3.6, "asymmetry": 0.0}, "Y2": {"Vzz_1e21_V_per_m2": 5.17, "asymmetry": 0.0}, "Y3": {"Vzz_1e21_V_per_m2": 0.52, "asymmetry": 0.0}, "Te1": {"Vzz_1e21_V_per_m2": 8.99, "asymmetry": 0.0}, "Te2": {"Vzz_1e21_V_per_m2": 7.48, "asymmetry": 0.0}, "S": {"Vzz_1e21_V_per_m2": -4.89, "asymmetry": 0.0, "Vzz_axis": "along c (towards a neighbouring Y)", "isotope": "33S", "quadrupole_coupling_size_MHz": 8.21, "highest_NQR_line_MHz": 4.11}}}, "structure": {"cell": {"a": 4.188, "c": 31.279}, "sites": [["Y", "2a", 0, 0, 0], ["Y", "4e", 0, 0, 0.2123], ["Y", "4e", 0, 0, 0.4164], ["Te", "4e", 0, 0, 0.1015], ["Te", "4e", 0, 0, 0.3111], ["S", "2b", 0, 0, 0.5]], "relaxed_in": "r²SCAN+rVV10", "starting_structure": "a calculated one from the Alexandria database"}, "ground_state": {"method": "r²SCAN+rVV10", "program": "dft", "energy_above_hull_meV_per_atom": 66, "magnetic_order": "none"}, "notes_on_the_results": {"notes": ["By Löwdin's projections, S's p orbital along the axis of Vzz holds 1.59 electrons, and the two across it 1.56 each on average. These counts move charge from anions to cations, so they compare only between sites with like neighbours, and to about 0.03 electron. In our tests an imbalance of under 0.2 electron followed the gradient poorly.", "At Y1, Y2, Y3, Te1 and Te2, a coarser mesh of k-points may change the gradient by up to a quarter, or by 0.04 × 10²¹ V/m² where it is small."]}, "run_times": {"this_property": ["r²SCAN+rVV10 single point with electric field gradients, 2 runs (10 atoms): 12 s (675 k-points) and 16 s (1,600 k-points) on 16 vCPUs (AMD EPYC).", "r²SCAN+rVV10 single point (10 atoms, 324 k-points): 20 s on 4 vCPUs (AMD EPYC).", "Together these used 8.8 vCPU-minutes."]}}